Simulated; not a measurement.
{"series": "Loss of X from CX as a radical, in the gas", "what_changes": "the ligand X", "about": "These values are gathered from the members' own records, and the series may have further members that aren't given here. A pair of members is compared in the methods that have both. The methods disagree on it if two put it in opposite orders, each by more than any stated margin, and it's otherwise too close to tell if one is within that margin. Signs are counted likewise. A percentage is null where the mean size is within the margin. Agreement between methods doesn't show that they're right.", "quantities": [{"quantity": "the reaction's enthalpy at 298 K, in kJ/mol", "methods_and_checks": ["Single points, in Gaussian bases, on PBE0-D3(BJ) structures, with shared vibrational and spin–orbit terms. CCSD(T) is in a triple-zeta basis, with MP2's correction to quadruple zeta. A member may never have been made. The check that follows covers only the members that are marked as within it. On 36 measured main-group bond enthalpies (nearly all to H, halogens or alkyls, and none of them to Ga or In), ωB97M-V is off by a mean of 10 kJ/mol (3.1%), and passes the marks that were set beforehand."], "members": [{"member": "CF (X = F)", "note": "It's within the check.", "ωB97M-V": 556.7, "PBE0-D3(BJ)": 557.4, "r²SCAN-D4": 556.9, "ωB97M(2)": 545.3, "CCSD(T)": 539.5}, {"member": "CCl (X = Cl)", "note": "It's within the check.", "ωB97M-V": 408.3, "PBE0-D3(BJ)": 420.6, "r²SCAN-D4": 419.6, "ωB97M(2)": 396.7, "CCSD(T)": 391.7}, {"member": "CBr (X = Br)", "note": "It's within the check.", "ωB97M-V": 323.2, "PBE0-D3(BJ)": 347.2, "r²SCAN-D4": 349.1, "ωB97M(2)": 323.0, "CCSD(T)": 323.4}, {"member": "CI (X = I)", "note": "It's within the check.", "ωB97M-V": 251.7, "PBE0-D3(BJ)": 282.2, "r²SCAN-D4": 283.4, "ωB97M(2)": 256.8, "CCSD(T)": 262.0}], "agreement": {"margin": 4.0, "all methods": {"on_each_member's_sign": {"agree": 4, "disagree": 0}, "on_each_pair's_order": {"agree": 6, "disagree": 0}}, "PBE0-D3(BJ) against ωB97M-V": {"on_each_member's_sign": {"agree": 4, "disagree": 0}, "on_each_pair's_order": {"agree": 6, "disagree": 0}, "mean_difference": 16.9, "mean_absolute_difference_as_percent_of_the_mean_size": 4.4, "mean_absolute_difference_in_changes_between_members_as_percent_of_their_mean_size": 10.1}, "r²SCAN-D4 against ωB97M-V": {"on_each_member's_sign": {"agree": 4, "disagree": 0}, "on_each_pair's_order": {"agree": 6, "disagree": 0}, "mean_difference": 17.3, "mean_absolute_difference_as_percent_of_the_mean_size": 4.5, "mean_absolute_difference_in_changes_between_members_as_percent_of_their_mean_size": 10.9}, "ωB97M(2) against ωB97M-V": {"on_each_member's_sign": {"agree": 4, "disagree": 0}, "on_each_pair's_order": {"agree": 6, "disagree": 0}, "mean_difference": -4.53, "mean_absolute_difference_as_percent_of_the_mean_size": 1.8, "mean_absolute_difference_in_changes_between_members_as_percent_of_their_mean_size": 6.1}, "CCSD(T) against ωB97M-V": {"on_each_member's_sign": {"agree": 4, "disagree": 0}, "on_each_pair's_order": {"agree": 6, "disagree": 0}, "mean_difference": -5.83, "mean_absolute_difference_as_percent_of_the_mean_size": 2.9, "mean_absolute_difference_in_changes_between_members_as_percent_of_their_mean_size": 9.9}}}, {"quantity": "the length of the bond that breaks, in Å", "methods_and_checks": ["Relaxed in PBE0-D3(BJ), in the DFT code. On 33 measured gas-phase bond lengths, PBE0-D3(BJ) is off by a mean of 0.009 Å (0.5%), and passes the marks that were set beforehand."], "members": [{"member": "CF (X = F)", "PBE0-D3(BJ)": 1.269}, {"member": "CCl (X = Cl)", "PBE0-D3(BJ)": 1.644}, {"member": "CBr (X = Br)", "PBE0-D3(BJ)": 1.812}, {"member": "CI (X = I)", "PBE0-D3(BJ)": 2.02}]}]}